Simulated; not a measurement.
{"formula": "Ba2Pd6AlSn", "space_group": "C2/m", "property": "electric field gradients and quadrupole couplings", "method": {"name": "r²SCAN", "program": "our DFT code", "known_error": "In our tests on 74 crystals, 83 quadrupole couplings of various elements lay typically 10% from the measured ones, and within 25% four times in five, though small ones can be far off."}, "notes": ["The gradients are for atoms at rest. Vzz is the tensor's principal value of largest size. A coupling is the size of eQVzz/h, for the isotope's tabulated quadrupole moment Q (Stone, IAEA, INDC(NDS)-0833, 2021). A site's number counts its element's sites in the structure's order.", "Spin–orbit coupling is left out, which can move the gradients at and beside Sn. In our tests it moved some heavy elements' by next to nothing, and Bi's in Bi₂Se₃ by over half."], "caution": "Some of these results are doubtful; see the notes after them.", "values": {"sites": {"Ba": {"Vzz_1e21_V_per_m2": 3.11, "asymmetry": 0.18, "isotope": "137Ba", "quadrupole_coupling_size_MHz": 17.7, "highest_NQR_line_MHz": 8.91}, "Pd1": {"Vzz_1e21_V_per_m2": -8.89, "asymmetry": 0.09, "isotope": "105Pd", "quadrupole_coupling_size_MHz": 142, "highest_NQR_line_MHz": 42.5}, "Pd2": {"Vzz_1e21_V_per_m2": -10.6, "asymmetry": 0.41, "isotope": "105Pd", "quadrupole_coupling_size_MHz": 169, "highest_NQR_line_MHz": 49.0}, "Al": {"Vzz_1e21_V_per_m2": -4.58, "asymmetry": 0.05, "Vzz_axis": "at 39° to its shortest bond (to Pd)", "isotope": "27Al", "quadrupole_coupling_size_MHz": 16.2, "highest_NQR_line_MHz": 4.87}, "Sn": {"Vzz_1e21_V_per_m2": -19.1, "asymmetry": 0.23}}}, "structure": {"cell": {"a": 12.412, "b": 5.767, "c": 8.47, "beta": 130.64}, "sites": [["Ba", "4i", 0.2537, 0, 0.7039], ["Pd", "4i", 0.2459, 0, 0.1145], ["Pd", "8j", 0.0293, 0.244, 0.7853], ["Al", "2a", 0, 0, 0], ["Sn", "2d", 0, 0.5, 0.5]], "relaxed_in": "r²SCAN", "starting_structure": "a calculated one from the Alexandria database"}, "ground_state": {"method": "r²SCAN", "program": "our DFT code", "energy_above_hull_meV_per_atom": 92, "magnetic_order": "none"}, "notes_on_the_results": {"notes": ["By Löwdin's projections, Al's p orbital along the axis of Vzz holds 0.92 electrons, and the two across it 0.62 each on average. These counts move charge from anions to cations, so they compare only between sites with like neighbours, and to about 0.03 electron. In our tests such counts followed large changes of a gradient, but not always those of about 10%.", "The gradient at Pd1 and Pd2 is what is left of large parts that cancel. In our repeats of gradients over 0.3 × 10²¹ V/m² that passed our other checks, our DFT code's and VASP's sizes differed by over a quarter at 3 of 36 sites of Pd and 12 of 55 of Pt.", "At Ba, Pd1, Pd2 and Sn, a coarser mesh of k-points may change the gradient by up to a quarter, or by 0.04 × 10²¹ V/m² where it is small."]}, "run_times": {"this_property": ["Our DFT code, r²SCAN single point with electric field gradients, 2 runs (10 atoms): 24 s (864 k-points) and 46 s (1,792 k-points) on 16 vCPUs (Intel Xeon).", "Our DFT code, r²SCAN single point (10 atoms, 384 k-points): 19 s on 16 vCPUs (Intel Xeon).", "Together these used 24 vCPU-minutes."]}}